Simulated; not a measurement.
{"formula": "Na2BeF4", "space_group": "P2_1/c", "property": "spin–orbit splittings at the band edges", "method": {"name": "r²SCAN with spin–orbit coupling", "program": "dft", "known_error": "In our tests on 11 semiconductors with no atom heavier than tellurium, r²SCAN's split-off energies were typically 5% under the measured ones (in Carrier and Wei, arXiv:cond-mat/0403409), while its gaps are usually too narrow, and its spin splittings have had only one test against measurement (Sakano et al., arXiv:1205.3005)."}, "notes": ["The bands, and so the gap, were made self-consistent with spin–orbit coupling, with no atom moved.", "The crystal has an inversion, which with time reversal keeps every level twofold, so no band's spins are split.", "The remaining notes are on the crystal's structure and ground state.", "The gap of a halide in r²SCAN is typically 25 to 35% too narrow, by our tests."], "structure": {"cell": {"a": 5.533, "b": 7.926, "c": 8.773, "beta": 118.44}, "sites": [["Na", "4e", 0.0865, 0.1562, 0.3735], ["Na", "4e", 0.3531, 0.0137, 0.1338], ["Be", "4e", 0.2544, 0.6952, 0.9621], ["F", "4e", 0.0154, 0.6821, 0.433], ["F", "4e", 0.1743, 0.6067, 0.7896], ["F", "4e", 0.2876, 0.5644, 0.1015], ["F", "4e", 0.4818, 0.1957, 0.9777]], "relaxed_in": "r²SCAN", "starting_structure": "a measured one from the Crystallography Open Database"}, "values": {"r²SCAN_gap_without_the_coupling_eV": 7.8, "r²SCAN_gap_with_the_coupling_eV": 7.8, "valence_top_at": "Γ", "conduction_bottom_at": "Γ", "valence_spin_splitting_meV": 0, "valence_spin_splitting_coefficient_α_eV_Å": 0, "conduction_spin_splitting_meV": 0, "conduction_spin_splitting_coefficient_α_eV_Å": 0}, "ground_state": {"method": "r²SCAN", "program": "dft", "energy_above_hull_meV_per_atom": 0, "magnetic_order": "none"}, "notes_on_the_results": {"notes": ["Without the coupling, neither edge is a threefold level that lies clear of the other bands, so no split-off energy is given."]}, "run_times": {"this_property": ["r²SCAN+SOC single point with band energies (28 atoms, 36 k-points, with a search for the band edges over many further k-points): 20 s on 16 vCPUs (AMD EPYC)."]}}